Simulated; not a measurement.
{"formula": "MgAg2Ga", "space_group": "Fm-3m", "property": "surface energy and work function", "of": {"face": "(1 1 0)", "termination": "MgAg2Ga, with MgAg2Ga at 2.29 Å beneath it as cut"}, "method": {"name": "r²SCAN on a slab", "program": "dft", "known_error": "In our r²SCAN tests, work functions were 0.2 eV too low on average and up to 0.7 (37 faces of 16 crystals), and five elements' mean surface energies within 21% of measurement; compounds' are untested."}, "notes": ["The surface stress is rough: in our test on one face of a metal, it went from 0.8 to 1.9 N/m with the mesh and the thickness.", "The cut breaks 13.5 Ag–Ag (3.24 Å), 13.5 Ag–Ga (2.80 Å), 13.5 Mg–Ag (2.80 Å) and 13.5 Mg–Ga (3.24 Å) bonds per nm², for the two new faces together.", "The slab is bare and stoichiometric. A learned potential (PET-OMat) chose its cut and starting positions, from which r²SCAN relaxed it. A reconstruction may have been missed, and no other thickness was tried."], "structure": {"cell": {"a": 6.477}, "sites": [["Mg", "4a", 0, 0, 0], ["Ag", "8c", 0.25, 0.25, 0.25], ["Ga", "4b", 0.5, 0.5, 0.5]], "relaxed_in": "r²SCAN", "starting_structure": "a calculated one from the Open Quantum Materials Database", "slab": {"atoms": 28, "thickness_A": 16.0, "surface_cell": {"a": 4.58, "b": 6.48, "gamma": 90.0}}}, "values": {"surface_energy_J_per_m2": 0.81, "work_function_eV": 4.34, "tensile_surface_stress_averaged_over_directions_N_per_m": 2.2, "outer_atoms_move_out_from_slab_middle_A": {"Mg": 0.14, "Ag": 0.03, "Ga": 0.06}}, "ground_state": {"method": "r²SCAN", "program": "dft", "energy_above_hull_meV_per_atom": 8, "magnetic_order": "none"}, "run_times": {"this_property": ["The learned potential PET-OMat, first guess at the structure, which DFT may not use (4 atoms): 12 s on 4 vCPUs (AMD EPYC).", "The learned potential PET-OMat, screening and relaxations of candidate slabs, 3 runs (at most 112 atoms): from 29 s (1 face) to 3.5 min (8 faces) on 16 vCPUs (AMD EPYC), summing to 4.8 min.", "r²SCAN relaxation in a fixed cell, 5 runs (cell with vacuum): from 16 s (16 atoms, 64 k-points, 5 steps) to 45 s (40 atoms, 32 k-points, 4 steps) on 16 vCPUs (AMD EPYC), summing to 2.4 min.", "r²SCAN single point, 6 runs: from 20 s (20 atoms, 144 k-points, cell with vacuum) to 41 s (32 atoms, 84 k-points, cell with vacuum) on 16 vCPUs (AMD EPYC), summing to 3.0 min.", "r²SCAN single point, 4 runs: from 28 s (4 atoms, 2,592 k-points) to 47 s (4 atoms, 3,132 k-points) on 4 vCPUs, summing to 2.4 min.", "Together these used 2.9 vCPU-hours.", "These runs were for 5 cuts of its faces together."]}}